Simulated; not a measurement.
{"formula": "Ti2InC", "space_group": "P6_3/mmc", "property": "relaxed structure and ground state", "method": {"name": "PBE+D3", "program": "dft", "in_general": "The crystal is relaxed with density functional theory in a plane-wave PAW code, using PBE+D3, with spin. That is PBE, a GGA functional, with the D3(BJ) correction for dispersion forces. DFT starts from a learned potential's guess (PET-MAD or PET-OMat) where that lies near the starting structure, and from the starting structure too where the guess goes far. A few collinear magnetic orders are tried wherever a moment survives, and the relaxation keeps the starting symmetry unless such an order lowers it. All this is at 0 K, for perfectly ordered crystals, without zero-point energy, spin–orbit coupling or a Hubbard U."}, "values": {"volume_Å3_per_atom": 14.64, "density_g_per_cm3": 6.31, "formation_energy_eV_per_atom": -0.715, "band_gap_eV": 0.0, "magnetic_order": "none"}, "structure": {"cell": {"a": 3.107, "c": 14.01}, "sites": [["Ti", "4f", "1/3", "2/3", 0.5791], ["In", "2c", "1/3", "2/3", 0.25], ["C", "2a", 0, 0, 0]], "relaxed_in": "PBE+D3", "starting_structure": "a calculated one from the Materials Project", "before_relaxation": {"space_group": "P6_3/mmc", "cell": {"a": 3.136, "c": 14.131}, "sites": [["Ti", "4f", "1/3", "2/3", 0.5788], ["In", "2c", "1/3", "2/3", 0.25], ["C", "2a", 0, 0, 0]]}}, "notes_on_the_results": {"notes": ["Relaxed Ti₂InC: space group P6_3/mmc, 8 atoms in the primitive cell, 14.64 Å³ per atom, 6.31 g/cm³", "Neighbours: Ti has 3 C at 2.11 Å, 9 Ti (3 at 2.85 and 6 at 3.11 Å) and 3 In at 2.99 Å. In has 6 Ti at 2.99 Å and 6 In at 3.11 Å [anticuboctahedron]. C has 6 Ti at 2.11 Å [CTi₆ octahedron, angles 85 to 95°].", "Formation energy: −0.715 eV per atom, from ω-Ti (space group P6/mmm; PBE+D3 puts this form 15 meV per atom lower than hcp Ti), fcc In (space group Fm-3m, not its usual form) and graphite (space group P6_3/mmc).", "Magnetism: no moments. No lower state came from starting with parallel spins.", "Band gap (PBE+D3): none, so it is a metal. Its electrons could fill whole bands, but these overlap the next by at least 1.66 eV. The density of states at the Fermi level, averaged over about 0.1 eV, is 0.30 per eV per atom."]}, "run_times": {"this_calculation": ["PBE+D3 single point, 5 runs (8 atoms): from 5 s (128 k-points, spin-polarised) to 10 s (1,024 k-points) on 4 vCPUs, summing to 33 s.", "PBE+D3 relaxation (8 atoms, 432 k-points, 6 steps): 8 s on 4 vCPUs (AMD EPYC).", "PBE+D3 single point with band energies (8 atoms, 507 k-points, bands at 164 k-points): 9 s on 4 vCPUs (AMD EPYC).", "s-dftd3, D3 dispersion energies at several volumes (8 atoms): 1 s on 4 vCPUs (AMD EPYC).", "Together these used 3.4 vCPU-minutes."]}}